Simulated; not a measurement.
{"formula": "Ba2CoWO6", "space_group": "Fm-3m", "property": "effective masses", "method": {"name": "r²SCAN+U without spin–orbit coupling or phonons, as the bare bands' conductivity masses, averaged over each edge's carriers at 300 K", "program": "The DFT code and BoltzTraP2 26.3.1"}, "notes": ["The distance to the next band is the least at one k-point, among the states within 0.1 eV of the edge.", "The masses are averaged over magnetic domains.", "The moments are held in their order, which a real crystal may have lost at 300 K. Another order, even of nearly the same energy, can halve or double a heavy mass.", "These masses can depend strongly on the U, and with the same U two codes differed by a quarter in one of our tests. Real carriers in such a crystal may hop as small polarons, which are left out.", "The remaining notes are on the crystal's structure and ground state.", "In our tests on oxides, the gap in r²SCAN with a U missed measured ones by 0.5 eV on average, and was about as often too wide as too narrow.", "r²SCAN+U can choose the wrong magnetic order, or give one to a crystal that really has none."], "caution": "Some of these results are doubtful; see the notes after them.", "values": {"electron_mass_mₑ": 2.4, "electron_density_of_states_mass_mₑ": 2.3, "effective_density_of_conduction_states_at_300_K_per_cm3": 8.9e+19, "distance_to_the_next_conduction_band_of_its_spin_eV": 0.58, "hole_mass_mₑ": 5.7, "hole_density_of_states_mass_mₑ": 9.7, "effective_density_of_valence_states_at_300_K_per_cm3": 7.5e+20, "distance_to_the_next_valence_band_of_its_spin_eV": 0.01}, "structure": {"cell": {"a": 8.125}, "sites": [["Ba", "8c", 0.25, 0.25, 0.25], ["Co", "4a", 0, 0, 0], ["W", "4b", 0.5, 0.5, 0.5], ["O", "24e", 0.2627, 0, 0]], "relaxed_in": "r²SCAN+U (U = 2.3 eV on Co and 3 eV on W)", "starting_structure": "a measured one from the Crystallography Open Database"}, "ground_state": {"method": "r²SCAN+U", "program": "dft", "energy_above_hull_meV_per_atom": 0, "magnetic_order": "antiferromagnetic"}, "notes_on_the_results": {"notes": ["The magnetic cell is twice as large as the crystal's primitive cell. That folds the bands, so the next band can be the same one, brought from another wavevector."], "on_the_method": {"known_error": "We have no test on magnets or on bands as narrow as its holes', whose masses depend strongly on the functional and the U, and whose real carriers often hop as small polarons."}}, "run_times": {"this_property": ["r²SCAN+U single point with band energies, 5 runs (20 atoms, 200 k-points, spin-polarised): from 34 s (bands at 60 k-points) to 72 s (bands at 294 k-points) on 16 vCPUs (AMD EPYC), summing to 4.5 min.", "BoltzTraP2, band interpolation and Boltzmann transport (20 atoms, 8 bands, 414 irreducible k-points): 7 s on 4 vCPUs (Intel Xeon).", "Together these used 73 vCPU-minutes."]}}